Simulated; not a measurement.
{"formula": "Cu7Zn4Ga", "space_group": "P-1", "property": "Bader charges", "method": {"name": "r²SCAN, with Bader's analysis of the density", "program": "our DFT code", "known_error": "In our tests on over 100 crystals, our DFT code's and VASP's mean charges of an element differed by 0.01 e in the median, and by about 0.3 e at most, in perchlorates, where our DFT code's match a calculation with all the electrons."}, "notes": ["A Bader charge is not an oxidation state: in a salt it's usually smaller, and in an alloy it also counts how the atoms share the space.", "Our own script averages the atoms' charges, and gives any maximum of the density on a bond between two like atoms of a non-metal or metalloid to those atoms.", "Electrons between the atoms, as in an electride, count as an atom's unless the density has a maximum there."], "structure": {"cell": {"a": 4.525, "b": 5.154, "c": 6.526, "alpha": 91.04, "beta": 102.89, "gamma": 90.05}, "sites": [["Cu", "1a", 0, 0, 0], ["Cu", "2i", 0.2153, 0.5005, 0.6651], ["Cu", "2i", 0.2779, 0.7535, 0.3303], ["Cu", "2i", 0.5006, 0.7484, 0.0007], ["Zn", "2i", 0.2222, 1.0027, 0.674], ["Zn", "2i", 0.2912, 0.2562, 0.3382], ["Ga", "1c", 0, 0.5, 0]], "relaxed_in": "r²SCAN", "starting_structure": "a calculated one from the Alexandria database"}, "values": {"mean_charges_e": {"Cu": -0.12, "Zn": 0.16, "Ga": 0.19}, "mean_basin_volumes_Å3": {"Cu": 12.3, "Zn": 12.2, "Ga": 13.1}}, "ground_state": {"method": "r²SCAN", "program": "our DFT code", "energy_above_hull_meV_per_atom": 18, "magnetic_order": "none"}, "run_times": {"this_property": ["Our DFT code, r²SCAN single point with Bader charges (12 atoms, 616 k-points): 45 s on 16 vCPUs (AMD EPYC)."]}}